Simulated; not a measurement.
{"formula": "LiFe2I2Br6", "space_group": "P-1", "property": "refractive index and optical absorption", "method": {"name": "r²SCAN+U+rVV10 by independent particles, moved to HSE06's gap, without excitons, local fields, phonons or spin–orbit coupling", "program": "dft", "known_error": "We have no test on magnets, and in our tests on 54 other crystals with direct gaps over 1.2 eV, it missed the refractive index measured below the gap by 3% on average."}, "notes": ["In a magnet one shift for all transitions is crude, and those within an ion's own shell, which colour many such crystals, are missing. If p, d or f levels of I form a band edge, spin–orbit coupling mixes them, which can brighten a weak or forbidden transition, though not one that parity forbids, and can shrink the spread between polarisations.", "Spin–orbit coupling, which is left out, narrows the band gap by an estimated 0.10 eV, and may move the onsets by as much.", "HSE06 can hold up moments and open a false gap in a compound that is really a metal, as many with one d electron or a mixed valence are.", "The onsets share the error of HSE06's gap. In our tests on 44 magnetic insulators of 3d metals, HSE06 missed the measured gap, mostly an edge of absorption, by 0.7 eV on average, and was usually too wide.", "The remaining notes are on the crystal's structure and ground state.", "In our tests on five chlorides and bromides, the gap in r²SCAN with a U was up to 1.5 eV too narrow.", "r²SCAN+U+rVV10 can choose the wrong magnetic order, or give one to a crystal that really has none."], "caution": "The crystal's structure or ground state is in some doubt; see the notes after the results.", "values": {"refractive_index_at_long_wavelengths": 2.13, "electronic_permittivity": 4.53, "refractive_index_at_589_nm": 2.44, "refractive_index_at_589_nm_by_polarisation": {"at 52° from a": 2.13, "at 38° from c": 2.41, "at 45° from b": 2.75}, "birefringence_at_long_wavelengths": 0.317, "birefringence_at_589_nm": 0.628, "abbe_number": null, "onset_of_direct_absorption_at_1_per_μm_eV": 1.49, "onset_above_band_gap_eV": 0.36, "onset_of_direct_absorption_at_10_per_μm_eV": 2.29, "direct_absorption_at_589_nm_per_μm": 4.2, "efficiency_of_an_ideal_solar_cell_0.5_μm_thick_by_direct_absorption_percent": 21.5}, "structure": {"cell": {"a": 6.636, "b": 6.645, "c": 9.805, "alpha": 90.75, "beta": 91.72, "gamma": 119.94}, "sites": [["Li", "1a", 0, 0, 0], ["Fe", "2i", 0.3546, 0.6784, 0.2297], ["I", "2i", 0.3821, 0.6592, 0.4956], ["Br", "2i", 0.0114, 0.6815, 0.1758], ["Br", "2i", 0.313, 0.9806, 0.831], ["Br", "2i", 0.3478, 0.3406, 0.1532]], "relaxed_in": "r²SCAN+U+rVV10 (U = 2.5 eV on Fe)", "starting_structure": "a calculated one from the Alexandria database"}, "ground_state": {"method": "r²SCAN+U+rVV10", "program": "dft", "energy_above_hull_meV_per_atom": 138, "magnetic_order": "antiferromagnetic"}, "notes_on_the_results": {"notes": ["Every transition is moved up by 0.58 eV, which makes the least direct gap 1.49 eV, as in HSE06. The band gap in HSE06 is 1.13 eV, and without phonons nothing is absorbed between the two.", "The transition across r²SCAN+U+rVV10's least direct gap is weak: its Kane energy 2|p|²/m is 0.19 eV, as a mean over polarisations. The first transition at that point whose mean Kane energy is 1 eV or more lies 2.28 eV higher.", "Some polarisation reaches 1 per μm at 1.49 eV, and at 1.63 eV all of them do, a spread of 0.14 eV. The first polarisation lies at 18° from b and the last nearly perpendicular to the ab plane, 82° apart.", "Up to 8 eV, the mean ε₂, smoothed by 0.1 eV, has 5 peaks, of which the lowest in energy and the most prominent are 1.3 at 1.6 eV, 2.4 at 2.4 eV, 4.7 at 3.2 eV and 2.1 at 6.2 eV.", "Light of 589 nm lies above the direct gap, so the index there is the real part of a complex one, which we haven't tested and which can change fast with the wavelength. The mean index doesn't rise from 656 nm to 486, where it is 2.22 and 2.16, so it has no Abbe number.", "Sunlight (AM1.5G) offers 43.3 mA/cm² above the band gap of 1.13 eV, of which a film 500 nm thick on a mirror, with no reflection at its front, absorbs 28.2 by direct transitions. With only the radiative loss of a perfect absorber with that gap, a film's efficiency would be 21.5%. With so indirect a gap a real film also absorbs with a phonon's help, as silicon does, and could be far more efficient.", "The remaining notes are on the crystal's structure and ground state.", "The crystal's relaxation began in space group P-3 with 11 atoms in the primitive cell, and didn't keep that symmetry.", "The pattern of the opposed spins is in doubt, since the order that was lowest in rougher runs seems to lack a change of structure by which the ground state gained.", "Against the structure on which the magnetic orders were first compared, the lowest one's relaxation strains the crystal by up to 2.6% and shifts atoms by up to 0.35 Å."]}, "run_times": {"this_property": ["HSE06 single point with band energies (22 atoms, 12 k-points, bands at 6 k-points, spin-polarised): 35 s on 32 vCPUs (AMD EPYC).", "r²SCAN+U+rVV10 single point with independent-particle optics (22 atoms, 144 k-points, 259 bands, k·p interpolation between the k-points, spin-polarised): 3.5 min on 16 vCPUs (AMD EPYC).", "r²SCAN+U+rVV10 single point with independent-particle optics (22 atoms, 144 k-points, 1 k-point for the optics, 57 empty bands, spin-polarised): 3.3 min on 16 vCPUs (AMD EPYC).", "Together these used 2.1 vCPU-hours."]}}